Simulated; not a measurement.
{"formula": "Cu2GeTe3", "space_group": "Imm2", "property": "dilute substitutional solute", "of": {"solute": "Ga"}, "method": {"name": "r²SCAN+rVV10 supercell, relaxed in a fixed cell and corrected for its strain", "program": "dft", "known_error": "In pure non-magnetic metals, plain r²SCAN missed 22 measured heats of solution by 0.13 eV on average and up to 0.5, 32 changes of volume by 0.6 Å³ and up to 3.8, with transition metals' the worst, and 18 bindings with a vacancy by 0.07 eV and up to 0.2, and all three heats at saturation were 0.3 to 0.7 eV too high; no compound was checked."}, "notes": ["One atom of Ga took the place of one of Ge or Cu or Te in a supercell of 48 atoms that repeats every 10.4 Å, and the atoms were relaxed in the fixed cell. Each of four unlike sites was calculated.", "An element's sites are numbered in the order in which the structure lists them.", "The values leave out spin–orbit coupling.", "The remaining notes are on the crystal's structure and ground state.", "r²SCAN+rVV10 puts Cu's and Ag's filled d levels too high, so such a compound's gap is typically 0.6 to 1.1 eV too narrow, and can close."], "structure": {"cell": {"a": 4.272, "b": 12.591, "c": 5.883}, "sites": [["Cu", "4d", 0, 0.3326, 0], ["Ge", "2a", 0, 0, 0.0245], ["Te", "2b", 0, 0.5, 0.2434], ["Te", "4d", 0, 0.1729, 0.2673]], "relaxed_in": "r²SCAN+rVV10", "starting_structure": "a calculated one from the Materials Project"}, "values": {"replaces": "Ge", "heat_of_solution_from_its_element_eV": -1.14, "chemical_potential_of_the_replaced_atom_for_that_heat_from_its_element_eV": -0.14, "heat_of_solution_at_saturation_eV": -0.13, "change_of_volume_Å3_per_solute_atom": -3.1}, "ground_state": {"method": "r²SCAN+rVV10", "program": "dft", "energy_above_hull_meV_per_atom": 15, "magnetic_order": "none"}, "notes_on_the_results": {"notes": ["Its heat of solution on Ge is −1.14 eV, counted from α-Ga (space group Cmce), so dissolving it gives off heat. That is for the growth of the host that favours the solute most, with a chemical potential, counted from the element at 0 K, of −0.14 eV for Ge, in equilibrium with elemental Te and solid GeTe from Alexandria. The heat would be 0.07 eV on Cu, 0.58 eV on Te1 and 1.36 eV on Te2, in the growth that favours each. So those differences needn't be site preferences. The Ga prefers the site of Ge to that of Cu by 1.21 eV where the host is grown poorest in Ge or Cu or Te. At saturation the heat on Ge is −0.13 eV, with chemical potentials, counted from the elements at 0 K, of −0.87 eV for Ga and 0.00 eV for Ge, in equilibrium with solid GeTe from Alexandria, solid Cu₃GeTe₄ (structure by analogy) and solid CuGaTe₂ from the Materials Project. That heat depends on how stable solid GeTe and solid Cu₃GeTe₄ really are, for which only a predicted structure was used. With little or no cost even then, it may dissolve far beyond the dilute limit, or form a compound that isn't listed.", "With the Ga on Ge, relaxing moves the nearest atoms: 4 Te by 0.01 Å inwards. The Ga ends 0.02 Å off the site, and as nearest neighbours has 4 Te at 2.58 to 2.70 Å. By the cell's stress and the host's bulk modulus, each atom of Ga would shrink the crystal by 3.1 Å³, or 12% of a mean atom's volume. This state has no moments, and no run started with one on the solute.", "On Cu the Ga would change the volume by +16.6 Å³, and has 4 Te at 2.63 to 2.68 Å. On Te1 it would change the volume by −10.4 Å³, and has 2 Cu at 2.45 Å and 2 Ge at 2.63 Å. On Te2 it would change the volume by −5.8 Å³, and has 3 Cu at 2.46 to 2.50 Å and 1 Ge at 2.66 Å.", "No site between the atoms was calculated. Each cell was relaxed again after the Ga had been pushed 0.3 Å off its place, so that no symmetry could hold it. That gained no more than 0.02 eV. A lower form may still have been missed. Zero-point motion and the entropy of vibrations are left out."]}, "run_times": {"this_property": ["Choice of a supercell: 3 s on 16 vCPUs (AMD EPYC).", "r²SCAN+rVV10 single point (6 atoms, 1,024 k-points): 24 s on 4 vCPUs (Intel Xeon 6975P-C).", "r²SCAN+rVV10 single point, 10 runs: from 11 s (6 atoms, 1,024 k-points) to 3.6 min (48 atoms, 128 k-points) on 16 vCPUs (AMD EPYC), summing to 16 min.", "r²SCAN+rVV10 relaxation in a fixed cell, 12 runs (48 atoms, 16 k-points): from 32 s (4 steps) to 1.7 min (6 steps) on 16 vCPUs (AMD EPYC), summing to 13 min.", "Together these used 7.7 vCPU-hours.", "Its runs, timed or not, include those on the perfect crystal, but not any shared ones behind its elements' energies and its competing phases."]}}